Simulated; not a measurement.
{"formula": "La5AuSn3", "space_group": "P6_3/mcm", "property": "Mössbauer parameters", "of": {"nucleus": "119Sn"}, "method": {"name": "r²SCAN", "program": "dft", "known_error": "In our tests its isomer shifts missed 27 measured ones by 0.12 mm/s on average, and its splittings were typically a quarter off, and too large for tin(II)."}, "notes": ["The parameters are for atoms at rest. Velocities are for the γ ray of 23.87 keV. The splitting has the sign of eQVzz, for the excited level's tabulated quadrupole moment Q of −132 mb (Stone, IAEA, INDC(NDS)-0833, 2021).", "The hyperfine field rests on the calculated magnetic order, leaves out its orbital and dipolar parts, and isn't given as a value. At Sb in Pd₂MnSb it was 15% too large (Phys. Rev. C 13, OSTI 7362589).", "The isomer shift is against CaSnO₃ or SnO₂, from the density at the nucleus by a straight line that is fitted to the measured shifts of 27 sites. How well it ranks similar crystals hasn't been tested.", "Spin–orbit coupling is left out, which can move the gradients at and beside Au and Sn. In our tests it moved some heavy elements' by next to nothing, and Bi's in Bi₂Se₃ by over half.", "The gradients are those of the magnetic state, whose order, uneven filling of the orbitals or slight distortion can give a site a gradient or an asymmetry that the structure's symmetry forbids.", "The remaining notes are on the crystal's structure and ground state.", "r²SCAN can give a metal moments that are too large, or that the real one lacks, and can choose the wrong order."], "values": {"sites": {"Sn": {"isomer_shift_mm_per_s": 1.9, "quadrupole_splitting_mm_per_s": -0.66, "Vzz_1e21_V_per_m2": 7.78, "asymmetry": 0.39, "Vzz_axis": "along c", "contact_hyperfine_field_T": null}}}, "structure": {"cell": {"a": 9.733, "c": 7.007}, "sites": [["La", "4d", "1/3", "2/3", 0], ["La", "6g", 0.2682, 0, 0.25], ["Au", "2b", 0, 0, 0], ["Sn", "6g", 0.617, 0, 0.25]], "relaxed_in": "r²SCAN", "starting_structure": "a guess, made by putting other elements into another crystal's structure, and relaxing or resizing it with learned potentials"}, "ground_state": {"method": "r²SCAN", "program": "dft", "energy_above_hull_meV_per_atom": 38, "magnetic_order": "ferromagnetic"}, "notes_on_the_results": {"notes": ["At Sn the calculation gives a contact hyperfine field of −6.5 T, counted as positive along the crystal's net spin moment.", "By Löwdin's projections, Sn's valence shell holds 1.42 s and 3.17 p electrons, of which the p orbital along the axis of Vzz holds 1.03 electrons, and the two across it 1.07 each on average. These counts move charge from anions to cations, so they compare only between sites with like neighbours, and to about 0.03 electron. In our tests an imbalance of under 0.2 electron followed the gradient poorly. In a few test crystals an s electron was worth about +3.6 mm/s of shift, and a p electron −0.4."]}, "run_times": {"this_property": ["r²SCAN single point with electric field gradients, 2 runs (18 atoms, spin-polarised): 32 s (175 k-points) and 1.7 min (441 k-points) on 16 vCPUs (AMD EPYC).", "r²SCAN single point (18 atoms, 252 k-points, spin-polarised): 89 s on 16 vCPUs (AMD EPYC).", "Together these used 60 vCPU-minutes."]}}